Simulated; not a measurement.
{"formula": "Ca2Au4ZnSi3", "space_group": "P-4m2", "property": "orbital make-up of the electronic states", "method": {"name": "r²SCAN, with Löwdin's projections of the states", "program": "our DFT code", "known_error": "In our tests on 61 crystals, our DFT code and VASP agreed within 0.05 eV on a centre and 1 point on a share nine times in ten, but another choice of orbitals often changes a share by 10 to 60% of itself, and typically moves a centre by 0.1 eV, or by 0.3 for an early metal's d and 0.7 for a metal's p."}, "notes": ["Our DFT code projects the states on free atoms' orbitals, made orthogonal by Löwdin's method, and our own script averages over energy, so counts and shares are approximate.", "A shell's centre is the mean energy of the middle 80% of its filled states, over all its element's atoms, and its marks are the means around their 10% and 90% points. Its count includes its share of the bonds, so a formally empty shell has one too.", "In our tests against measurement (in arXiv:1505.05245 and arXiv:2007.11150), r²SCAN put the d states of Zn and Cd 1.6 to 3.2 eV too high.", "Energies are from the Fermi level, and states are counted down to −12 eV, or −17 for Zn 3d and Si 3p. A shell may have gaps between its marks, so its centre is a mean and needn't be a level. Weight in a distant band can pull a mark far out, and the centre too.", "Densities of states are of both spins, and are converged to about 5%, except beside narrow peaks and in dips. Those at the Fermi level are averaged over about 0.1 eV, so beside a steep edge they take in its tail.", "The rest of the states lies in shells that aren't named, such as most elements' outer s, or in no orbital, as between the atoms. Most metals' empty p shells aren't projected on, so their neighbours' counts and shares take in part of that weight.", "The empty d shell of Ca is projected on for the shares, and not for the counts.", "The d shell of Ca is wide enough to take in part of the neighbours' states, so its weight at the Fermi level can be too high.", "These states are calculated without spin–orbit coupling, which would split Au 5d."], "structure": {"cell": {"a": 4.29, "c": 10.37}, "sites": [["Ca", "2g", 0, 0.5, 0.2474], ["Au", "1a", 0, 0, 0], ["Au", "1b", 0.5, 0.5, 0], ["Au", "2g", 0, 0.5, 0.6343], ["Zn", "1c", 0.5, 0.5, 0.5], ["Si", "1d", 0, 0, 0.5], ["Si", "2g", 0, 0.5, 0.8668]], "relaxed_in": "r²SCAN", "starting_structure": "a calculated one from the Alexandria database"}, "values": {"filled_shells": {"Au 5d": {"electrons_per_atom": 9.6, "centre_eV": -5.59, "lower_mark_eV": -7.1, "upper_mark_eV": -3.8}, "Zn 3d": {"electrons_per_atom": 10.0, "centre_eV": -7.72, "lower_mark_eV": -7.9, "upper_mark_eV": -6.4}, "Si 3p": {"electrons_per_atom": 3.5, "centre_eV": -3.54, "lower_mark_eV": -7.1, "upper_mark_eV": -0.6}}, "states_at_the_fermi_level_per_eV_per_atom": 0.37, "mean_states_per_eV_per_atom_in_ranges_from_the_fermi_level": {"−1.5 to 0 eV": 0.39, "−0.3 to 0 eV": 0.38, "0 to 0.3 eV": 0.35, "0 to 1.5 eV": 0.3}, "shares_at_the_fermi_level_percent": {"Si 3p": 38, "Ca 3d": 22, "Au 5d": 12, "the rest": 28}, "states_at_the_fermi_level_per_eV_per_atom_of_its_element": {"Ca 3d": 0.4, "Au 5d": 0.11, "Zn 3d": 0.008, "Si 3p": 0.46}}, "ground_state": {"method": "r²SCAN", "program": "our DFT code", "energy_above_hull_meV_per_atom": 6, "magnetic_order": "none"}, "notes_on_the_results": {"notes": ["Within 1.5 eV of the Fermi level the density of states, per eV and atom and averaged over about 0.1 eV, is highest (0.43) at −1.00 eV. Within 1.5 eV of the Fermi level it is lowest (0.25) at the upper end of that range."]}, "run_times": {"this_property": ["Our DFT code, r²SCAN single point with density of states, 2 runs (10 atoms, 256 k-points, 1,575-point k-mesh for the density of states): 24 to 27 s each on 16 vCPUs (AMD EPYC).", "Of these, the runs added for the analysis of the shells (methods run: r²SCAN) used 7.2 vCPU-minutes.", "Of these, the runs added for the analysis of the Fermi level (methods run: r²SCAN) used 6.4 vCPU-minutes.", "A calculation may also rest on runs that weren't added for it."]}}